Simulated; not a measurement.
{"formula": "IrSiS", "space_group": "P2_1/c", "property": "large polarons", "method": {"name": "r²SCAN, by Fröhlich's model and Feynman's solution of it, from the band masses, the Born charges and the vibrations at Γ", "program": "dft", "known_error": "In our tests on six simple semiconductors and halides, the electrons' coupling lay within 20% of the value that follows from measurements in five (listed by Devreese, arXiv:cond-mat/0004497) and was half of it in CuCl (whose measured phonon we took from memory), and holes, edges of d or f bands and compounds of Pb, Bi or Po weren't tested."}, "notes": ["Spin–orbit coupling is left out. Where an edge is made of the levels of Ir, other than s levels, it can change that carrier's mass severalfold, and the other values change with the mass.", "Masses are in electron masses, at the polar phonons' energy from each band edge, and α is the Fröhlich coupling. The model leaves out short-range forces, which can trap a carrier whatever its α.", "Here k is in the reciprocal vectors of the cell that is given.", "The remaining notes are on the crystal's structure and ground state.", "The gap in r²SCAN is typically 20 to 30% too narrow, by our tests."], "caution": "Some of these results are doubtful; see the notes after them.", "structure": {"cell": {"a": 5.861, "b": 5.896, "c": 5.954, "beta": 111.6}, "sites": [["Ir", "4e", 0.2283, 0.005, 0.2079], ["Si", "4e", 0.1606, 0.1304, 0.8164], ["S", "4e", 0.3392, 0.6126, 0.1355]], "relaxed_in": "r²SCAN", "starting_structure": "a guess, made by putting other elements into another crystal's structure, and relaxing or resizing it with learned potentials"}, "values": {"electron_frohlich_coupling": null, "electron_polaron_binding_meV": null, "electron_polaron_mass_m_e": null, "hole_frohlich_coupling": null, "hole_polaron_binding_meV": null, "hole_polaron_mass_m_e": null, "mean_longitudinal_polar_phonon_meV": 49}, "ground_state": {"method": "r²SCAN", "program": "dft", "energy_above_hull_meV_per_atom": 0, "magnetic_order": "none"}, "notes_on_the_results": {"notes": ["ε∞ is 13.16 and ε₀ is 16.5, and 1/ε∞ − 1/ε₀, as a mean over directions, is 0.0156. The longitudinal polar modes that screen most lie between 36 and 61 meV.", "Electrons, at Γ: the conductivity mass is 1.2, and α uses ⟨√m⟩² = 1.5. Summed over the polar modes, α is 0.32, and with a mean phonon of 49 meV the length √(ħ/2mω) is 7.2 Å. The polaron is bound by 15.7 meV, and its mass is 1.2. With the band's anisotropy, the coupling is taken to add to the polaron's mass as α = 0.43 would in a round band. By direction and band, the masses run from about 0.50 to 3.9 or more, so one mass stands for them only roughly. None of these numbers for the electrons counts as a value, since in r²SCAN another valley at a point near k = (0.11, 0.38, −0.36), or a flat stretch of the band, lies within 0.05 eV of their edge, and the model leaves that out.", "Holes, at the zone-boundary point k = (0, 0.5, 0.5): the conductivity mass is 0.41, and α uses ⟨√m⟩² = 0.47, over 2 bands. Summed over the polar modes, α is 0.18, and with a mean phonon of 49 meV the length √(ħ/2mω) is 12.8 Å. The polaron is bound by 8.9 meV, and its mass is 0.42. With the band's anisotropy, the coupling is taken to add to the polaron's mass as α = 0.21 would in a round band. By direction and band, the masses run from about 0.18 to 2.4 or more, so one mass stands for them only roughly. None of these numbers for the holes counts as a value, since in r²SCAN another valley at the zone-boundary point k = (0.5, 0, 0), or a flat stretch of the band, lies within 0.05 eV of their edge, and the model leaves that out.", "With so narrow a calculated gap, ε∞ and a light band's mass can be far off, and the polarons' values with them."]}, "run_times": {"this_property": ["r²SCAN DFPT Γ-point phonons, permittivity and Born charges with their ground state (12 atoms, 128 k-points, further k-points of its own for the field's response): 1.7 min on 16 vCPUs (AMD EPYC).", "r²SCAN single point with band energies, 2 runs (12 atoms, 48 k-points, bands at 105 k-points): 10 to 11 s each on 16 vCPUs (AMD EPYC).", "r²SCAN single point with band energies, 4 runs (12 atoms, 48 k-points): from 8 s (bands at 15 k-points) to 12 s (bands at 39 k-points) on 4 vCPUs (AMD EPYC), summing to 40 s.", "Together these used 36 vCPU-minutes."]}}